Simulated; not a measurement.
{"series": "A radical breaks one of a surface atom's bonds (the etchant: I; the surface: Ge(111), with one H on each top Ge atom; the site: 1; the atom's end groups at first: I; the atom that the radical attacks: the reacting one; the kind of bond: one to the solid; the earlier steps' gas: HI)", "what_changes": "the number of earlier steps on that atom", "about": "These values are gathered from the members' own records, and the series may have further members that aren't given here. A pair of members is compared in the methods that have both. The methods disagree on it if two put it in opposite orders, each by more than any stated margin, and it's otherwise too close to tell if one is within that margin. Signs are counted likewise. A percentage is null where the mean size is within the margin. Agreement between methods doesn't show that they're right.", "quantities": [{"quantity": "the reaction energy, in eV", "methods_and_checks": [{"for": ["1, (*Ge)₂GeI₂, bond to *Ge (a back bond)"], "about": "Plane-wave PAW DFT on slabs in the DFT code, with no zero-point terms. A learned potential proposed the structures, r²SCAN+rVV10 converged them, and any other method is a single point on those. For five abstractions of H from silanes and germane by H or Br atoms in the gas, whose measured activation energies are 0.03 to 0.22 eV, r²SCAN+rVV10 and HSE06-D3(BJ) gave no barrier, and CCSD(T) on r²SCAN+rVV10's paths was 67% too low, so all missed our mark. The highest step of one atom's removal didn't predict the measured activation energies of eight whole etches of Si and SiO₂, and missed our mark. Three of those, all by halogens or their atoms, had a stage for which no path to a stable product was found, and the other five were off by 0.8 eV on average (about 80%). RPBE has no dispersion term, so can put a state that dispersion binds, as it does a large adsorbed molecule, far too high. The methods' agreement is therefore also counted without it. A value “on a cluster” is a hybrid's on the slab, corrected to the named method on a cluster that is cut from it, and so isn't independent of that hybrid's."}, {"for": ["2, (*Ge)GeI₃, bond to *Ge (a back bond)"], "about": "Plane-wave PAW DFT on slabs in the DFT code, with no zero-point terms. A learned potential proposed the structures, r²SCAN+rVV10 converged them, and any other method is a single point on those. For five abstractions of H from silanes and germane by H or Br atoms in the gas, whose measured activation energies are 0.03 to 0.22 eV, r²SCAN+rVV10 and HSE06-D3(BJ) gave no barrier, and CCSD(T) on r²SCAN+rVV10's paths was 67% too low, so all missed our mark. The highest step of one atom's removal didn't predict the measured activation energies of eight whole etches of Si and SiO₂, and missed our mark. Three of those, all by halogens or their atoms, had a stage for which no path to a stable product was found, and the other five were off by 0.8 eV on average (about 80%). RPBE has no dispersion term, so can put a state that dispersion binds, as it does a large adsorbed molecule, far too high. The methods' agreement is therefore also counted without it."}], "members": [{"member": "1, (*Ge)₂GeI₂, bond to *Ge (a back bond)", "note": "Its own record lists a doubt. One of its states has partly filled levels, and so no true spin state. It's to the lowest product found, which is at another bond or site than the path. The path's own is -0.62 eV in r²SCAN+rVV10.", "r²SCAN+rVV10": -0.71, "HSE06-D3(BJ)": -0.7, "rev-vdW-DF2": -0.94, "RPBE": -0.6, "ωB97M-V on a cluster": -0.49}, {"member": "2, (*Ge)GeI₃, bond to *Ge (a back bond)", "note": "Its own record lists a doubt. A search for the etchant's first reaction there has a record of its own. One of its states has partly filled levels, and so no true spin state. Earlier steps left its group in a pit, and the value includes the relief of any strain there.", "r²SCAN+rVV10": -1.08, "HSE06-D3(BJ)": -0.63, "rev-vdW-DF2": -1.22, "RPBE": -2.15}], "agreement": {"margin": 0.03, "all methods but RPBE and ωB97M-V on a cluster": {"on_each_member's_sign": {"agree": 2, "disagree": 0}, "on_each_pair's_order": {"agree": 0, "disagree": 1}}, "all methods": {"on_each_member's_sign": {"agree": 2, "disagree": 0}, "on_each_pair's_order": {"agree": 0, "disagree": 1}}, "HSE06-D3(BJ) against r²SCAN+rVV10": {"on_each_member's_sign": {"agree": 2, "disagree": 0}, "on_each_pair's_order": {"agree": 0, "disagree": 1}, "mean_difference": 0.23, "mean_absolute_difference_as_percent_of_the_mean_size": 25.7, "mean_absolute_difference_in_changes_between_members_as_percent_of_their_mean_size": 118.9}, "rev-vdW-DF2 against r²SCAN+rVV10": {"on_each_member's_sign": {"agree": 2, "disagree": 0}, "on_each_pair's_order": {"agree": 1, "disagree": 0}, "mean_difference": -0.185, "mean_absolute_difference_as_percent_of_the_mean_size": 20.7, "mean_absolute_difference_in_changes_between_members_as_percent_of_their_mean_size": 24.3}, "RPBE against r²SCAN+rVV10": {"on_each_member's_sign": {"agree": 2, "disagree": 0}, "on_each_pair's_order": {"agree": 1, "disagree": 0}, "mean_difference": -0.48, "mean_absolute_difference_as_percent_of_the_mean_size": 65.9, "mean_absolute_difference_in_changes_between_members_as_percent_of_their_mean_size": 318.9}}}]}